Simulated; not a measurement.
{"formula": "ZnV2O6", "space_group": "C2/m", "property": "point defect", "of": {"defect": "Li on Zn's site"}, "method": {"name": "HSE06 supercell at one k-point, with the atoms held where r²SCAN left them after a search in PBEsol, and corrected for its size", "program": "VASP 6.6.1, with our DFT code for the band gap and the permittivities, and pydefect 0.10.1 for the correction", "known_error": "Only two deep acceptors' levels were checked, which were 0.06 and 0.13 eV deeper than measured."}, "notes": ["Charges from +3 to −1 were calculated, in a supercell of 72 atoms whose images lie 9.6 Å apart. There, at one mean-value k-point, away from Γ, VASP relaxed 16 defect structures with PBEsol, and then, with r²SCAN, the best at each charge that the defect held. A relaxation stops, often at its first step in the second functional, once it is predicted to gain under 4 meV more in the first or 8 meV in the second, and that gain is counted. One that runs out of steps may have up to 50 meV left. The size correction (after Kumagai and Oba) uses a static permittivity of 10 to 27 by axis.", "This Li has no valence electron left to give once the defect's charge is −1, so at +3 the further holes are on the host's atoms, some of which may have formed a new bond. Only the nearest neighbours are listed, so longer bonds may be left out.", "In such a compound of V, HSE06's gap may be too wide as well as too narrow, and the levels' depths err with it.", "The remaining notes are on the crystal's structure and ground state.", "A measured crystal that otherwise matches it is reported with a distortion to a lower symmetry, which the calculated one lacks.", "In our tests on thirteen oxides of pentavalent V, the gap in r²SCAN was from 13% narrower than the measured one to 30% wider, and more often wider."], "caution": "Some of these results are doubtful; see the notes after them.", "values": {"host_band_gap_eV": 3.82, "stable_charges": null, "transition_levels": [{"charges": "+3/+2", "above_valence_band_eV": 0.02, "below_conduction_band_eV": 3.8}, {"charges": "+2/-1", "above_valence_band_eV": null, "below_conduction_band_eV": null}]}, "structure": {"cell": {"a": 9.265, "b": 3.477, "c": 6.633, "beta": 110.34}, "sites": [["Zn", "2a", 0, 0, 0], ["V", "4i", 0.1958, 0, 0.6607], ["O", "4i", 0.0379, 0, 0.7276], ["O", "4i", 0.3059, 0, 0.4325], ["O", "4i", 0.3458, 0, 0.8888]], "relaxed_in": "r²SCAN", "starting_structure": "a measured one from the Crystallography Open Database"}, "ground_state": {"method": "r²SCAN", "program": "our DFT code", "energy_above_hull_meV_per_atom": 4, "magnetic_order": "none"}, "notes_on_the_results": {"notes": ["VASP then ran HSE06 on five of the defect's structures and on the perfect cell, with the atoms held. Those are the states that were stable in r²SCAN or might become so, and the hybrid hasn't tested any other charge. The valence-band top is the perfect cell's highest level, moved by r²SCAN's step from its k-point to the true top, and the gap of 3.8 eV is HSE06's by our DFT code.", "The study in r²SCAN has these doubts. The closed shell at a charge of +1 came out unstable beside a stable open one, from whose structure it wasn't started. So a lower form or spin of it may have been missed, and its energy and levels aren't settled. The hybrid ran only on its structures, so a level beside a charge of +1 isn't settled here either.", "As the Fermi level rises through the gap, the defect's charge seems to go from +3 to +2, then −1. (+3/+2) lies 0.02 eV above the valence-band top and 3.80 eV below the conduction-band bottom. (+2/−1) isn't settled, and came out 1.07 eV above the valence-band top and 2.74 eV below the conduction-band bottom. It takes more than one electron at once (negative U), and there the charge +1 lies 0.94 eV higher and 0 lies 0.64 eV higher.", "Counting from the valence-band top, the study from r²SCAN's energies, in the same gap, has (+3/+2) at 0.07 eV; (+2/−1) at 0.94 eV. Not all of that study's levels are settled.", "At a charge of −1, it has 6 O at 1.99 to 2.38 Å, where Zn had 6 O at 1.96 to 2.21 Å. At a charge of +2, with one unpaired electron and 86% of the atoms' spin on two O, it has 4 O at 1.87 to 1.97 Å, where Zn had 6 O at 1.96 to 2.21 Å (of which 2 O are now 2.71 to 3.19 Å away), and lies 0.7 Å off the site, and one O atom has moved 1.8 Å off its site. At a charge of +3, it has 3 O at 1.90 to 2.03 Å, where Zn had 6 O at 1.96 to 2.21 Å (of which 3 O are now 2.53 to 3.01 Å away), and lies 0.5 Å off the site, and one O atom has moved 1.8 Å off its site.", "At a charge of +3, HSE06 leaves a force of 1.3 eV/Å, net of any in the perfect cell, on an atom, so that state might gain up to some tenths of an eV by relaxing.", "That near the valence-band top, and at so high a charge, (+3/+2) may not lie in the gap at all, given the error of the correction for the cell's size.", "The remaining notes are on the crystal's structure and ground state.", "The crystal's relaxation began in space group C2 with 9 atoms in the primitive cell, and ended within 0.03 Å of the higher symmetry of space group C2/m."]}, "run_times": {"this_property": ["Our DFT code, r²SCAN single point (9 atoms, 108 k-points): 6 s on 4 vCPUs (AMD EPYC).", "Our DFT code, HSE06 single point with band energies (9 atoms, 108 k-points, bands at 5 k-points): 45 s on 16 vCPUs (AMD EPYC).", "Our DFT code, r²SCAN single point with band energies (9 atoms, 240 k-points, bands at 4 k-points): 20 s on 4 vCPUs (Intel Xeon).", "Our DFT code, r²SCAN DFPT Γ-point phonons, permittivity and Born charges with their ground state (9 atoms, 144 k-points, further k-points of its own for the field's response): 17 s on 16 vCPUs (AMD EPYC).", "pydefect, finite-size charge corrections, 28 runs: 2 to 4 s each on 4 vCPUs, summing to 70 s.", "Its runs, timed or not, include those on the perfect crystal, and the semilocal search for the defect's structures."]}}